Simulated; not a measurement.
{"formula": "SrZrGe2O7", "space_group": "C2", "property": "electric field gradients and quadrupole couplings", "method": {"name": "r²SCAN", "program": "dft", "known_error": "In our tests on 74 crystals, 83 quadrupole couplings of various elements lay typically 10% from the measured ones, and within 25% four times in five, though small ones can be far off."}, "notes": ["The gradients are for atoms at rest. Vzz is the tensor's principal value of largest size. A coupling is the size of eQVzz/h, for the isotope's tabulated quadrupole moment Q (Stone, IAEA, INDC(NDS)-0833, 2021). A site's number counts its element's sites in the structure's order.", "The remaining notes are on the crystal's structure and ground state.", "The gap in r²SCAN is typically 20 to 30% too narrow, by our tests."], "caution": "Some of these results are doubtful; see the notes after them.", "values": {"sites": {"Sr": {"Vzz_1e21_V_per_m2": 11.5, "asymmetry": 0.81, "isotope": "87Sr", "quadrupole_coupling_size_MHz": 85.0, "highest_NQR_line_MHz": 13.4}, "Zr": {"Vzz_1e21_V_per_m2": -6.94, "asymmetry": 0.25, "isotope": "91Zr", "quadrupole_coupling_size_MHz": 29.5, "highest_NQR_line_MHz": 8.75}, "Ge": {"Vzz_1e21_V_per_m2": 6.17, "asymmetry": 0.86, "isotope": "73Ge", "quadrupole_coupling_size_MHz": 29.3, "highest_NQR_line_MHz": 4.57}, "O1": {"Vzz_1e21_V_per_m2": 10.6, "asymmetry": 0.5, "Vzz_axis": "at 22° to its shortest bond (to Ge)", "isotope": "17O", "quadrupole_coupling_size_MHz": 6.54, "highest_NQR_line_MHz": 1.88}, "O2": {"Vzz_1e21_V_per_m2": 10.1, "asymmetry": 0.29, "Vzz_axis": "towards a neighbouring Ge", "isotope": "17O", "quadrupole_coupling_size_MHz": 6.25, "highest_NQR_line_MHz": 1.84}, "O3": {"Vzz_1e21_V_per_m2": 9.53, "asymmetry": 0.18, "Vzz_axis": "towards a neighbouring Ge", "isotope": "17O", "quadrupole_coupling_size_MHz": 5.9, "highest_NQR_line_MHz": 1.76}, "O4": {"Vzz_1e21_V_per_m2": 8.63, "asymmetry": 0.05, "Vzz_axis": "towards a neighbouring Ge", "isotope": "17O", "quadrupole_coupling_size_MHz": 5.34, "highest_NQR_line_MHz": 1.6}}}, "structure": {"cell": {"a": 7.211, "b": 8.888, "c": 4.859, "beta": 100.09}, "sites": [["Sr", "2a", 0, 0, 0], ["Zr", "2a", 0, 0.5952, 0], ["Ge", "4c", 0.2166, 0.2725, 0.4275], ["O", "2b", 0, 0.1961, 0.5], ["O", "4c", 0.1225, 0.7788, 0.2642], ["O", "4c", 0.1776, 0.4395, 0.2353], ["O", "4c", 0.2182, 0.6301, 0.7848]], "relaxed_in": "r²SCAN", "starting_structure": "a calculated one from the Open Quantum Materials Database"}, "ground_state": {"method": "r²SCAN", "program": "dft", "energy_above_hull_meV_per_atom": 12, "magnetic_order": "none"}, "notes_on_the_results": {"notes": ["By Löwdin's projections, O1's p orbital along the axis of Vzz holds 1.51 electrons, and the two across it 1.78 each on average; O2's p orbital along the axis of Vzz holds 1.53 electrons, and the two across it 1.77 each on average; O3's p orbital along the axis of Vzz holds 1.53 electrons, and the two across it 1.77 each on average. These counts move charge from anions to cations, so they compare only between sites with like neighbours, and to about 0.03 electron. In our tests such counts followed large changes of a gradient, but not always those of about 10%.", "Where the asymmetry is near 1, Vzz's sign and axis say little."]}, "run_times": {"this_property": ["r²SCAN single point with electric field gradients (11 atoms, 288 k-points): 26 s on 4 vCPUs (AMD EPYC).", "r²SCAN single point (11 atoms, 288 k-points): 46 s on 4 vCPUs (AMD EPYC).", "Together these used 4.8 vCPU-minutes."]}}